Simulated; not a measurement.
{"formula": "BaMg2ZnSe4", "space_group": "Cmcm", "property": "band gap under pressure", "method": {"name": "r²SCAN+rVV10, from cells of slightly less and more volume with the shape and atoms relaxed, at 0 K", "program": "dft", "known_error": "In our tests of r²SCAN on nine mostly stiff crystals without moments, the gap's dE/d ln V was on average 1.0 eV from the measured one and its dE/dP 7 meV per GPa, though a soft crystal's error per GPa can be many times that."}, "notes": ["The remaining notes are on the crystal's structure and ground state.", "The gap in r²SCAN+rVV10 is typically 20 to 30% too narrow, by our tests."], "caution": "Some of these results are doubtful; see the notes after them.", "values": {"gap_slope_with_pressure_meV_per_GPa": null, "gap_slope_with_log_volume_eV": null, "least_direct_gap_slope_with_log_volume_eV": null, "hydrostatic_bulk_modulus_GPa": 54.0}, "structure": {"cell": {"a": 4.03, "b": 13.692, "c": 13.946}, "sites": [["Ba", "4c", 0, 0.122, 0.25], ["Mg", "8f", 0, 0.3749, 0.0509], ["Zn", "4c", 0, 0.8417, 0.25], ["Se", "4a", 0, 0, 0], ["Se", "4c", 0, 0.441, 0.25], ["Se", "8f", 0, 0.2565, 0.6074]], "relaxed_in": "r²SCAN+rVV10", "starting_structure": "a calculated one from the Alexandria database"}, "ground_state": {"method": "r²SCAN+rVV10", "program": "dft", "energy_above_hull_meV_per_atom": 77, "band_gap_eV": 2.24, "magnetic_order": "none"}, "notes_on_the_results": {"notes": ["With 2% less and more volume (steps of 0.02 in ln V), and the shape and atoms relaxed, the pressure changes by +1.13 and −1.03 GPa, which is a bulk modulus of 54.0 GPa. Each 1% of volume changes a by 0.25%, b by 0.31% and c by 0.43%.", "The r²SCAN+rVV10 gap changes by −31 meV when squeezed and by +23 meV when stretched. Those make no single slope. The squeezed side alone gives a dE/d ln V of 1.54 eV and the stretched side 1.13, and neither counts as a result.", "The least direct gap changes by −15 meV when squeezed and by +7 meV when stretched. Those make no single slope. The squeezed side alone gives a dE/d ln V of 0.77 eV and the stretched side 0.33, and neither counts as a result."]}, "run_times": {"this_property": ["r²SCAN+rVV10 relaxation in a fixed cell, 6 runs (16 atoms, 96 k-points): from 19 s (1 step) to 35 s (4 steps) on 16 vCPUs, summing to 2.6 min.", "r²SCAN+rVV10 single point with band energies, 3 runs (16 atoms, 24 k-points): from 5 s (bands at 32 k-points) to 16 s (bands at 33 k-points) on 16 vCPUs, summing to 33 s.", "Together these used 50 vCPU-minutes."]}}